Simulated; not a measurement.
{"formula": "Hf2Pd2InSb", "space_group": "I-42d", "property": "relaxed structure and formation energy", "method": {"name": "r²SCAN", "program": "dft", "known_error": "On alloys and other crystals with few anions or none in our tests, it missed measured formation enthalpies by 0.05 eV per atom and volumes by 1.5% on average. Its competing phases and elements may have used one too. Put on one zero, their energies agreed within 0.13 meV per atom in nine of ten, but about one magnetic run in fifty ended in another state."}, "notes": ["A learned potential took the relaxation's first steps, and DFT finished it. No distortion of lower symmetry was looked for, except any that an order of spins or orbitals brings, so the crystal may be unstable against one.", "The values with spin–orbit coupling rest on a further run, with no atom moved. All the others leave it out.", "The hull is built from a list of measured and predicted phases of these elements, in the same method. Most of those were relaxed by a learned potential and then loosely by DFT, which in a few left the potential's cell as it was.", "In our tests the cohesive energies of 22 transition metals missed by 0.4 eV per atom on average, and a compound carries its elements' errors in proportion.", "Our list of phases has no other structure of this formula, so none was compared.", "In an intermetallic compound, boride, carbide or silicide of a transition metal, the gap in r²SCAN can be too wide as well as too narrow."], "caution": "Some of these results are doubtful; see the notes after them.", "values": {"formation_energy_eV_per_atom": -0.734, "energy_above_hull_meV_per_atom": 0, "cohesive_energy_eV_per_atom": 5.05, "band_gap_eV": 0.46, "gap_is_direct": true, "least_direct_gap_eV": 0.46, "density_g_per_cm3": 10.57, "volume_Å3_per_atom": 21.11, "magnetic_order": "none", "formation_energy_with_spin_orbit_eV_per_atom": -0.733, "band_gap_with_spin_orbit_eV": 0.46, "least_direct_gap_with_spin_orbit_eV": 0.46, "dimensions_of_bonding": 3, "is_polar": false, "nearest_neighbours_Å": {"Pd–Sb": 2.72, "Hf–Pd": 2.73, "Pd–In": 2.76}, "neighbours": {"Hf": "4 Pd (2 at 2.73 and 2 at 2.75 Å), 3 In (1 at 3.11 and 2 at 3.16 Å) and 3 Sb (2 at 3.16 and 1 at 3.24 Å)", "Pd": "2 Sb at 2.72 Å, 4 Hf (2 at 2.73 and 2 at 2.75 Å) and 2 In at 2.76 Å", "In": "4 Pd at 2.76 Å and 6 Hf (2 at 3.11 and 4 at 3.16 Å)", "Sb": "4 Pd at 2.72 Å and 6 Hf (4 at 3.16 and 2 at 3.24 Å)"}, "lowest_mixture_of_other_formulas": [{"formula": "Pd2HfIn", "space_group": "Fm-3m", "share_of_atoms": 0.667, "formation_energy_eV_per_atom": -0.733, "structure_is_from": "the Materials Project"}, {"formula": "HfSb", "space_group": "Cmcm", "share_of_atoms": 0.333, "formation_energy_eV_per_atom": -0.624, "structure_is_from": "the Materials Project"}], "energy_above_that_mixture_meV_per_atom": -37}, "structure": {"cell": {"a": 6.318, "c": 12.691}, "sites": [["Hf", "8c", 0, 0, 0.2449], ["Pd", "8d", 0.2566, 0.25, 0.125], ["In", "4a", 0, 0, 0], ["Sb", "4b", 0, 0, 0.5]], "relaxed_in": "r²SCAN", "before_relaxation": {"source": "a calculated one from the Open Quantum Materials Database", "space_group": "I-42d", "cell": {"a": 6.334, "c": 12.704}, "sites": [["Hf", "8c", 0, 0, 0.2453], ["Pd", "8d", 0.2572, 0.25, 0.125], ["In", "4a", 0, 0, 0], ["Sb", "4b", 0, 0, 0.5]]}}, "notes_on_the_results": {"notes": ["With a gap as narrow as this crystal's, r²SCAN can put the wrong valley lowest, as it does in Ge.", "The formation energy is relative to hcp Hf, fcc Pd (ferromagnetic in r²SCAN, unlike the real metal; the moments lower it by about 10 meV per atom), tetragonal In and rhombohedral Sb.", "The relaxed crystal is itself among the listed phases, one from OQMD.", "No moments survive from a start with parallel spins.", "The band gap is direct, at Γ."]}, "run_times": {"relaxation_and_ground_state": ["The learned potential PET-MAD, first guess at the structure, which DFT may not use (12 atoms): 14 s on 4 vCPUs (AMD EPYC).", "r²SCAN single point, 4 runs (12 atoms): from 25 s (36 k-points, spin-polarised) to 81 s (147 k-points) on 4 vCPUs (AMD EPYC), summing to 3.1 min.", "r²SCAN relaxation (12 atoms, 75 k-points, 4 steps): 29 s on 4 vCPUs (AMD EPYC).", "r²SCAN single point with band energies, 3 runs (12 atoms, 5×5×5 k-mesh): from 52 s (bands at 11 k-points) to 2.0 min (bands at 61 k-points) on 4 vCPUs (AMD EPYC), summing to 3.8 min.", "r²SCAN+SOC single point with band energies (12 atoms, 75 k-points, bands at 10 k-points): 29 s on 16 vCPUs (AMD EPYC).", "Together these used 38 vCPU-minutes."]}}